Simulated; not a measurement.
{"formula": "BaB2Se4", "space_group": "Cccm", "property": "large polarons", "method": {"name": "r²SCAN+rVV10, by Fröhlich's model and Feynman's solution of it, from the band masses, the Born charges and the vibrations at Γ, with the response to a field in r²SCAN", "program": "dft", "known_error": "In our tests on six simple semiconductors and halides, the electrons' coupling lay within 20% of the value that follows from measurements in five (listed by Devreese, arXiv:cond-mat/0004497) and was half of it in CuCl (whose measured phonon we took from memory), and holes, edges of d or f bands and compounds of Pb, Bi or Po weren't tested."}, "notes": ["Spin–orbit coupling is left out. Where an edge is made of the levels of Se, other than s levels, it can change that carrier's mass severalfold, and the other values change with the mass.", "Masses are in electron masses, at the polar phonons' energy from each band edge, and α is the Fröhlich coupling. The model leaves out short-range forces, which can trap a carrier whatever its α.", "Here k is in the reciprocal vectors of the cell that is given.", "The remaining notes are on the crystal's structure and ground state.", "The crystal lies 16 meV per atom above another structure of this formula, one built by analogy with a form of BaB₂S₄, in space group Cc.", "The gap in r²SCAN+rVV10 is typically 20 to 30% too narrow, by our tests."], "structure": {"cell": {"a": 5.542, "b": 11.079, "c": 11.089}, "sites": [["Ba", "4a", 0, 0, 0.25], ["B", "8l", 0.0002, 0.2517, 0], ["Se", "8k", 0.25, 0.25, 0.1393], ["Se", "8l", 0.2495, 0.8894, 0]], "relaxed_in": "r²SCAN+rVV10", "starting_structure": "a calculated one, made by putting other elements into a structure from the Materials Project or the Crystallography Open Database and relaxing it with the learned potential PET-OMat"}, "values": {"electron_frohlich_coupling": 1.33, "electron_polaron_binding_meV": 33, "electron_polaron_mass_m_e": 0.68, "hole_frohlich_coupling": 1.64, "hole_polaron_binding_meV": 40, "hole_polaron_mass_m_e": 0.93, "mean_longitudinal_polar_phonon_meV": 24}, "ground_state": {"method": "r²SCAN+rVV10", "program": "dft", "energy_above_hull_meV_per_atom": 16, "magnetic_order": "none"}, "notes_on_the_results": {"notes": ["ε∞ is 5.24 and ε₀ is 8.35, and 1/ε∞ − 1/ε₀, as a mean over directions, is 0.0708. The longitudinal polar modes that screen most lie between 9 and 75 meV. One mean stands for them only roughly.", "Electrons, at the zone-boundary point k = (0, 1, 0): the conductivity mass is 0.53, and α uses ⟨√m⟩² = 0.53. Summed over the polar modes, α is 1.33, and with a mean phonon of 24 meV the length √(ħ/2mω) is 17.3 Å. The polaron is bound by 32.6 meV, and its mass is 0.68.", "Holes, at Γ: the conductivity mass is 0.64, and α uses ⟨√m⟩² = 0.80, over 2 bands. Summed over the polar modes, α is 1.64, and with a mean phonon of 24 meV the length √(ħ/2mω) is 14.1 Å. The polaron is bound by 39.8 meV, and its mass is 0.93. With the band's anisotropy, the coupling adds to the polaron's mass, to first order, as α = 1.97 would in a round band. The bands' mixing, which is left out, would make the polaron heavier. By direction and band, the masses run from about 0.23 to 6.6 or more, so one mass stands for them only roughly. The band is no ellipsoid, and by a rough estimate its warping could change the polaron's mass by a tenth to a fifth.", "Each band within 0.12 eV of an edge is calculated out to 0.4 Å⁻¹ from it, and interpolated smoothly between the calculated directions. The conductivity mass is from the carriers' mean squared speed in those bands, by Boltzmann's weights. Their kT is set to two fifths of the phonons' energy, so that a parabolic band's current would be carried at that energy.", "For the coupling and the range of masses, a band is taken as a parabola in each direction, which understates α and the polaron's mass where it flattens further out. Where it doesn't reach the phonons' energy, the parabola is fitted where it comes nearest to that, and is rough. In the coupling, a split-off band counts by its Boltzmann factor at 300 K, or is left out if it's over 0.04 eV away and flat in some direction. A polaron's mass is the conductivity mass times the factor that Feynman's whole solution gives for the ellipsoid that best fits its band."]}, "run_times": {"this_property": ["r²SCAN+rVV10 finite-difference Γ-point phonons with their ground state (14 atoms, 48 k-points): 2.5 min on 16 vCPUs (Intel Xeon).", "r²SCAN DFPT permittivity and Born charges with their ground state (14 atoms, 48 k-points, further k-points of its own for the field's response): 38 s on 16 vCPUs (Intel Xeon).", "r²SCAN+rVV10 single point with band energies, 2 runs (14 atoms, 24 k-points, bands at 56 k-points): 8 to 24 s each on 16 vCPUs (Intel Xeon).", "r²SCAN+rVV10 single point with band energies (14 atoms, 24 k-points, bands at 169 k-points): 2.8 min on 4 vCPUs (Intel Xeon).", "Together these used 70 vCPU-minutes."]}}